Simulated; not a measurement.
{"material": "amorphous SiO₂/largely crystalline HfO₂ with an oxide layer of 50% Be and 50% Zr", "family": "dipole layers between amorphous silica and largely crystalline hafnia", "design": {"dopant": "Zr", "codopant": "Be", "share": 50}, "added_cations_1e14_per_cm2": {"Be": 3.63, "Zr": 3.63}, "method": "Learned potentials made this structure. NEP89 quenched the two films, and PET-MAD relaxed them, and then, with every mass set to 25 u, melted the middle of the stack at 5000 K, held it at 3200 K for 4.5 ps, cooled it to 1400 K in 9 ps and then to 100 K, and relaxed it. r²SCAN at 500 eV (PAW, Γ point, dipole correction) then relaxed it for up to 12 steps, towards 0.12 eV/Å. Atoms tagged 0 stayed where the potentials put them, and those tagged 2 moved as one body. The undoped stacks' and crystalline oxides' values were calculated beforehand in the DFT code, with the same PAW files. A threshold shift is the vacuum step of a blank, which is the same stack with a layer of HfO₂, less this stack's.", "check_against_measurements": "This method missed its check: for six elements, differences between mean shifts were 0.32 V off, where 0.25 was allowed and predicting no change gives 0.44. That supports a large change's direction, and not its size. The other quantities are unchecked. No measured shift was compared for Be. No measured shift was compared for Zr.", "limits": "There is no silicon channel, gate metal or fixed charge, and the layer was put at the interface by hand. The potentials have no explicit long-range electrostatics. PET-MAD's energies favour large dipoles more than r²SCAN's do, so it probably exaggerates differences between layers. The slab's free faces can set its gap. The melt's height is fixed by an assumed volume for each oxide, which the added thickness mostly repeats.", "note": "This is one small glass. Its step scatters from glass to glass by 0.6 to 1.2 V, depending on the layer, so only the mean of many is a prediction. A state's shares are as the DFT code divides it among the atoms, and another division would give other shares.", "zero_of_the_shifts": "The blank only adds HfO₂ to HfO₂, which should shift nothing, yet its vacuum step lies 0.26 ± 0.05 V from that of the stack with no layer, for an unknown cause. So the zero of these shifts is unsure by about that much, and those from the blank were mostly more negative than the measured ones.", "threshold_shift_of_all_cells_V": {"mean": 0.034, "standard_error": 0.067, "cells": 128, "mean_from_the_stack_with_no_layer": 0.299}, "r2SCAN": {"vacuum_step_hafnia_less_silica_eV": -1.816, "slab_gap_eV": 4.049, "highest_filled_state_shares": {"O": 0.94, "Si": 0.0, "Hf": 0.06, "Be": 0.0, "Zr": 0.0}, "lowest_empty_state_shares": {"O": 0.38, "Si": 0.01, "Hf": 0.1, "Be": 0.01, "Zr": 0.49}, "threshold_shift_V": -0.009, "largest_force_left_eV_per_angstrom": 0.064, "dopants": {"Be": {"effective_coordination_number": 3.18, "oxygen_bond_angstrom": 1.6, "share_of_its_oxygens_on_Si": 0.5, "share_of_its_oxygens_on_Hf": 0.33}, "Zr": {"effective_coordination_number": 5.21, "oxygen_bond_angstrom": 2.092, "share_of_its_oxygens_on_Si": 0.53, "share_of_its_oxygens_on_Hf": 0.42}}, "Si_O_Si_bridges": 41, "oxygens_on_one_Si": 14, "O_O_bonds": 0}, "structure_from_the_learned_potentials": {"cell_angstrom": [10.5, 10.5, 28.0], "elements": "O Si O O O O O O Si Si O O O Si O O O Si O O Si O O O Si Si O Si Si Si Si O O O O O O Si Si O Si O Si O O O O O Si Si O O O Si O O O Si O O Si O Si O O Si Si O O O O O Hf O O O Hf O O O O O O O O O Hf O Hf O O O O O O O Hf O O O O O Hf O Hf O O O Hf O Hf Hf Hf O O O Hf O Hf Hf O O O Hf Hf O Hf O Hf O O Hf O O O Hf O Hf Hf Hf O Hf O O Be O Be O O Zr Be O Zr O Zr O O Be O Zr O O O O", "tags": "11000011000111110101000110110001100010001001010111000100100101010110100021211122221122221212212211122111121222221212111121122122212211111212211111111111111111111111", "positions_angstrom": [[9.323, 4.22, 11.937], [0.627, 1.377, 9.124], [7.84, 9.416, 5.52], [8.157, 5.403, 7.309], [1.144, 0.239, 5.766], [3.814, 4.537, 5.507], [7.42, 8.984, 10.058], [6.638, 0.931, 9.607], [5.002, 1.686, 6.042], [2.759, 5.348, 6.47], [5.724, 2.92, 5.296], [1.456, 8.393, 16.086], [4.928, 9.602, 10.368], [0.188, 7.4, 15.745], [3.084, 0.072, 12.181], [3.909, 8.184, 12.539], [7.448, 3.324, 8.818], [10.048, 1.362, 13.891], [1.737, 1.59, 7.889], [9.528, 7.905, 14.739], [8.158, 5.497, 5.681], [0.932, 2.723, 5.568], [3.029, 6.828, 5.888], [9.353, 4.956, 9.667], [10.042, 8.913, 13.556], [9.995, 9.21, 8.572], [9.017, 9.01, 12.315], [10.341, 4.016, 10.686], [6.322, 9.556, 6.086], [4.019, 7.942, 6.504], [8.679, 4.283, 8.359], [5.354, 5.717, 9.833], [9.827, 7.118, 17.108], [1.177, 5.092, 6.368], [6.14, 9.698, 7.704], [0.122, 8.522, 5.524], [1.02, 6.14, 15.152], [4.744, 5.787, 8.366], [5.435, 4.437, 5.751], [9.903, 0.354, 8.622], [4.402, 9.626, 11.941], [5.652, 0.36, 5.425], [0.051, 3.935, 6.146], [4.077, 4.671, 11.84], [9.838, 3.474, 7.541], [5.21, 3.124, 10.024], [8.956, 8.503, 7.56], [1.62, 0.901, 10.318], [2.043, 1.241, 11.851], [6.173, 2.326, 8.962], [4.578, 7.365, 7.94], [5.369, 8.294, 5.672], [9.338, 4.465, 5.192], [8.597, 8.246, 10.932], [8.583, 6.984, 5.281], [2.973, 9.179, 6.413], [10.344, 2.596, 9.887], [1.333, 9.26, 6.37], [5.412, 1.902, 7.587], [0.694, 1.378, 12.732], [9.041, 8.372, 5.938], [8.216, 6.76, 11.274], [1.845, 1.586, 6.269], [9.916, 8.471, 9.987], [5.596, 4.886, 7.313], [5.433, 4.494, 10.904], [6.248, 9.865, 9.391], [3.397, 1.702, 5.859], [1.064, 8.414, 13.266], [3.217, 5.222, 8.052], [0.969, 8.95, 7.927], [6.674, 5.241, 5.052], [6.481, 7.702, 22.522], [6.595, 6.043, 19.202], [10.437, 5.963, 22.895], [9.527, 4.358, 17.228], [7.746, 9.754, 17.546], [9.775, 2.414, 19.135], [2.379, 9.459, 22.942], [5.184, 9.45, 22.891], [2.698, 4.204, 21.118], [10.478, 4.215, 20.932], [3.933, 9.465, 19.149], [4.245, 2.488, 19.263], [2.38, 5.953, 22.936], [7.954, 0.705, 21.131], [6.48, 0.702, 22.518], [7.626, 9.455, 22.948], [0.307, 4.367, 18.862], [10.485, 0.706, 20.935], [6.726, 10.146, 15.892], [10.43, 2.466, 22.886], [2.704, 0.704, 21.127], [9.325, 0.613, 17.228], [5.235, 7.696, 20.933], [7.956, 7.709, 21.137], [2.891, 9.414, 17.253], [3.883, 6.114, 14.782], [6.048, 5.569, 16.553], [5.227, 4.201, 20.925], [2.374, 2.458, 22.937], [2.325, 3.659, 15.068], [5.19, 0.672, 18.846], [1.35, 9.19, 18.651], [3.044, 2.408, 16.621], [10.486, 7.72, 20.942], [1.522, 3.567, 17.473], [7.95, 4.21, 21.125], [3.818, 5.953, 21.409], [7.621, 2.455, 22.937], [9.068, 5.959, 21.421], [1.23, 4.207, 22.515], [7.887, 5.86, 17.684], [5.233, 0.698, 20.93], [7.343, 3.094, 15.747], [5.183, 5.946, 22.887], [5.46, 7.67, 18.785], [6.962, 1.224, 18.12], [0.208, 7.579, 18.909], [5.132, 0.191, 14.892], [5.179, 2.454, 22.884], [6.417, 9.501, 19.05], [9.328, 9.415, 19.198], [1.236, 7.709, 22.525], [1.231, 0.708, 22.52], [1.369, 6.03, 18.908], [3.82, 9.454, 21.414], [7.626, 5.952, 22.946], [9.064, 2.459, 21.412], [4.126, 5.954, 19.281], [10.436, 9.467, 22.906], [3.814, 2.455, 21.407], [4.668, 3.563, 16.916], [10.444, 2.301, 15.16], [3.612, 9.394, 15.136], [8.321, 2.508, 17.359], [7.218, 3.874, 18.342], [6.476, 4.203, 22.513], [0.179, 0.492, 18.686], [9.072, 9.459, 21.426], [2.704, 7.707, 21.13], [5.26, 4.376, 18.779], [4.262, 0.574, 17.014], [9.283, 5.928, 19.312], [5.996, 4.046, 15.899], [8.612, 1.918, 13.378], [2.659, 3.978, 11.351], [4.141, 1.982, 14.787], [9.174, 4.762, 14.59], [2.791, 7.803, 14.147], [4.753, 6.46, 16.088], [7.255, 7.774, 17.497], [3.908, 3.909, 13.864], [6.843, 4.508, 11.705], [0.368, 4.226, 15.57], [4.312, 7.694, 17.082], [1.815, 0.825, 17.443], [8.264, 5.273, 11.234], [2.819, 2.665, 12.144], [7.868, 3.719, 13.646], [5.803, 4.114, 14.242], [1.342, 4.51, 10.896], [5.487, 10.244, 12.998], [9.986, 10.328, 14.346]]}, "structure_after_r2SCAN": {"cell_angstrom": [10.5, 10.5, 28.0], "elements": "O Si O O O O O O Si Si O O O Si O O O Si O O Si O O O Si Si O Si Si Si Si O O O O O O Si Si O Si O Si O O O O O Si Si O O O Si O O O Si O O Si O Si O O Si Si O O O O O Hf O O O Hf O O O O O O O O O Hf O Hf O O O O O O O Hf O O O O O Hf O Hf O O O Hf O Hf Hf Hf O O O Hf O Hf Hf O O O Hf Hf O Hf O Hf O O Hf O O O Hf O Hf Hf Hf O Hf O O Be O Be O O Zr Be O Zr O Zr O O Be O Zr O O O O", "tags": "11000011000111110101000110110001100010001001010111000100100101010110100021211122221122221212212211122111121222221212111121122122212211111212211111111111111111111111", "positions_angstrom": [[9.34, 4.139, 11.925], [0.645, 1.325, 9.105], [7.84, 9.416, 5.52], [8.157, 5.403, 7.309], [1.144, 0.239, 5.766], [3.814, 4.537, 5.507], [7.359, 8.939, 10.028], [6.626, 0.9, 9.618], [5.002, 1.686, 6.042], [2.759, 5.348, 6.47], [5.724, 2.92, 5.296], [1.605, 7.708, 15.689], [4.821, 9.506, 10.133], [0.283, 6.814, 15.317], [3.09, -0.182, 12.079], [3.81, 7.833, 12.121], [7.448, 3.324, 8.818], [10.023, 1.033, 13.643], [1.737, 1.59, 7.889], [9.572, 7.589, 14.584], [8.158, 5.497, 5.681], [0.932, 2.723, 5.568], [3.029, 6.828, 5.888], [9.408, 4.9, 9.658], [10.061, 8.588, 13.376], [9.995, 9.21, 8.572], [8.922, 8.789, 12.268], [10.381, 3.976, 10.68], [6.322, 9.556, 6.086], [4.019, 7.942, 6.504], [8.679, 4.283, 8.359], [5.354, 5.692, 9.833], [10.074, 6.26, 16.673], [1.177, 5.092, 6.368], [6.14, 9.698, 7.704], [0.122, 8.522, 5.524], [1.0, 5.599, 14.499], [4.744, 5.787, 8.366], [5.435, 4.437, 5.751], [9.903, 0.354, 8.622], [4.334, 9.319, 11.688], [5.652, 0.36, 5.425], [0.051, 3.935, 6.146], [4.058, 4.536, 11.763], [9.838, 3.474, 7.541], [5.192, 3.084, 9.972], [8.956, 8.503, 7.56], [1.59, 0.664, 10.237], [2.092, 1.017, 11.73], [6.188, 2.294, 8.95], [4.578, 7.365, 7.94], [5.369, 8.294, 5.672], [9.338, 4.465, 5.192], [8.52, 8.14, 10.837], [8.583, 6.984, 5.281], [2.973, 9.179, 6.413], [10.443, 2.548, 9.913], [1.333, 9.26, 6.37], [5.412, 1.902, 7.587], [0.817, 1.252, 12.694], [9.041, 8.372, 5.938], [8.118, 6.644, 11.092], [1.845, 1.586, 6.269], [9.874, 8.437, 9.962], [5.596, 4.886, 7.313], [5.431, 4.437, 10.858], [6.221, 9.84, 9.346], [3.397, 1.702, 5.859], [1.03, 8.024, 12.983], [3.217, 5.222, 8.052], [0.969, 8.95, 7.927], [6.674, 5.241, 5.052], [6.618, 6.982, 22.126], [6.742, 5.323, 18.789], [10.575, 5.243, 22.5], [9.609, 3.646, 16.945], [7.868, 9.041, 17.115], [9.894, 1.69, 18.746], [2.516, 8.74, 22.547], [5.321, 8.731, 22.496], [2.835, 3.484, 20.723], [10.616, 3.495, 20.536], [4.062, 8.793, 18.774], [4.388, 1.779, 18.883], [2.517, 5.234, 22.541], [8.091, -0.015, 20.735], [6.617, -0.017, 22.123], [7.763, 8.736, 22.552], [0.397, 3.683, 18.525], [10.622, -0.014, 20.539], [6.796, 9.495, 15.519], [10.567, 1.747, 22.49], [2.841, -0.016, 20.732], [9.453, -0.125, 16.822], [5.372, 6.976, 20.538], [8.094, 6.989, 20.742], [3.035, 8.741, 16.902], [3.871, 5.544, 14.478], [6.058, 4.907, 16.209], [5.364, 3.481, 20.53], [2.511, 1.739, 22.542], [2.218, 3.018, 14.714], [5.354, -0.015, 18.452], [1.466, 8.481, 18.23], [3.059, 1.759, 16.256], [10.624, 7.0, 20.547], [1.606, 2.997, 17.091], [8.088, 3.49, 20.73], [3.955, 5.234, 21.013], [7.758, 1.736, 22.541], [9.206, 5.239, 21.026], [1.367, 3.488, 22.119], [8.003, 5.124, 17.216], [5.37, -0.022, 20.535], [7.296, 2.378, 15.368], [5.32, 5.227, 22.492], [5.619, 6.946, 18.393], [7.126, 0.526, 17.724], [0.33, 6.865, 18.516], [5.183, -0.361, 14.601], [5.316, 1.734, 22.488], [6.546, 8.786, 18.621], [9.454, 8.68, 18.804], [1.373, 6.989, 22.13], [1.368, -0.012, 22.124], [1.489, 5.33, 18.628], [3.957, 8.735, 21.018], [7.763, 5.232, 22.55], [9.201, 1.74, 21.016], [4.265, 5.259, 18.886], [10.573, 8.747, 22.51], [3.952, 1.735, 21.012], [4.677, 2.925, 16.541], [10.132, 1.908, 15.03], [3.706, 8.773, 14.775], [8.475, 1.796, 16.862], [7.315, 3.163, 17.863], [6.613, 3.484, 22.118], [0.273, -0.22, 18.297], [9.21, 8.74, 21.03], [2.842, 6.987, 20.734], [5.395, 3.68, 18.39], [4.351, -0.067, 16.66], [9.395, 5.246, 18.911], [5.982, 3.36, 15.576], [8.67, 1.578, 12.956], [2.692, 3.848, 11.216], [4.112, 1.406, 14.469], [8.956, 4.421, 14.631], [2.784, 7.275, 13.729], [4.798, 5.837, 15.748], [7.428, 7.054, 17.074], [3.871, 3.469, 13.642], [6.854, 4.389, 11.633], [0.392, 3.782, 15.306], [4.422, 7.061, 16.725], [1.89, 0.18, 17.073], [8.239, 5.177, 11.238], [2.893, 2.449, 11.874], [7.856, 3.339, 13.451], [5.788, 3.536, 13.94], [1.371, 4.481, 10.939], [5.519, 9.759, 12.707], [10.116, 10.016, 14.12]]}, "run_times": ["melt and quench of 2 cells with the learned potential PET-MAD, 64 runs (164 atoms): 2,131 to 5,766 s each on 4 vCPUs (AMD EPYC, Intel Xeon).", "r²SCAN relaxation, 128 runs (164 atoms): 101 to 643 s each on 16 vCPUs (AMD EPYC, Intel Xeon).", "HSE06 single point, 4 runs (164 atoms): 531 to 794 s each on 16 vCPUs (AMD EPYC, Intel Xeon)."]}